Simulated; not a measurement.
{"formula": "Fe10OF19", "space_group": "Amm2", "property": "orbital make-up of the electronic states", "method": {"name": "r²SCAN+U (U = 2.5 eV on Fe), with Löwdin's projections of the states", "program": "our DFT code", "known_error": "In our tests on eleven compounds of Cr to Ni, VASP's U, which acts on other orbitals than our DFT code's, gave the d states 1 to 9 points more of the valence edge, in one made the lowest empty state another band's, and moved the d states' centre up by up to 0.4 eV and the anion's p down by up to 0.6 in the five where those were compared, while another choice of orbitals often changes a share by 10 to 60% of itself."}, "notes": ["Our DFT code projects the states on free atoms' orbitals, made orthogonal by Löwdin's method, and our own script averages over energy, so counts and shares are approximate.", "A shell's centre is the mean energy of the middle 80% of its filled states, over all its element's atoms, and its marks are the means around their 10% and 90% points. Its count includes its share of the bonds, so a formally empty shell has one too.", "What a shell has below the lowest energy that is counted, as in the 2s bands of N, O and F, is left out, so its count can be short.", "Energies are from the valence-band top, and states are counted down to −12 eV. A shell may have gaps between its marks, so its centre is a mean and needn't be a level. Weight in a distant band can pull a mark far out, and the centre too.", "The U lowers the filled states of the shell that it acts on and raises the empty ones, so these figures depend on its size.", "The shares of the highest filled and the lowest empty state are means over any states that are degenerate with them. Those within 0.3 eV can differ, since a flatter band nearby can outweigh that state.", "The rest of the states lies in shells that aren't named, such as most elements' outer s, or in no orbital, as between the atoms. Most metals' empty p shells aren't projected on, so their neighbours' counts and shares take in part of that weight.", "The remaining notes are on the crystal's structure and ground state.", "In our tests on five chlorides and bromides, the gap in r²SCAN with a U was up to 1.5 eV too narrow. We have tested no fluoride, whose gap may be several eV too narrow.", "r²SCAN+U can choose the wrong magnetic order, or give one to a crystal that really has none."], "caution": "The crystal's structure or ground state is in some doubt; see the notes after the results.", "structure": {"cell": {"a": 3.253, "b": 6.693, "c": 33.291}, "sites": [["Fe", "2a", 0, 0, 0], ["Fe", "2a", 0, 0, 0.1952], ["Fe", "2a", 0, 0, 0.3966], ["Fe", "2a", 0, 0, 0.5975], ["Fe", "2a", 0, 0, 0.798], ["Fe", "2b", 0.5, 0, 0.0895], ["Fe", "2b", 0.5, 0, 0.2961], ["Fe", "2b", 0.5, 0, 0.4967], ["Fe", "2b", 0.5, 0, 0.6976], ["Fe", "2b", 0.5, 0, 0.8989], ["O", "2a", 0, 0, 0.0587], ["F", "2a", 0, 0, 0.1346], ["F", "2a", 0, 0, 0.2553], ["F", "2a", 0, 0, 0.3365], ["F", "2a", 0, 0, 0.4566], ["F", "2a", 0, 0, 0.5383], ["F", "2a", 0, 0, 0.6569], ["F", "2a", 0, 0, 0.7376], ["F", "2a", 0, 0, 0.8578], ["F", "2a", 0, 0, 0.9392], ["F", "4e", 0.5, 0.201, 0.1957], ["F", "4e", 0.5, 0.2013, 0.397], ["F", "4e", 0.5, 0.2014, 0.7967], ["F", "4e", 0.5, 0.204, 0.997], ["F", "4e", 0.5, 0.2068, 0.5988]], "relaxed_in": "r²SCAN+U (U = 2.5 eV on Fe)", "starting_structure": "a calculated one from the Materials Project"}, "values": {"filled_shells": {"Fe 3d": {"electrons_per_atom": 6.1, "centre_eV": -3.83, "lower_mark_eV": -7.5, "upper_mark_eV": -0.8}, "O 2p": {"electrons_per_atom": 5.2, "centre_eV": -3.91, "lower_mark_eV": -7.0, "upper_mark_eV": -2.3}, "F 2p": {"electrons_per_atom": 5.7, "centre_eV": -5.79, "lower_mark_eV": -7.4, "upper_mark_eV": -3.7}}, "shares_within_0.3_eV_of_the_valence_band_top_percent": {"Fe 3d": 96, "F 2p": 4, "the rest": 1}, "shares_within_0.3_eV_of_the_conduction_band_bottom_percent": {"Fe 3d": 94, "F 2p": 3, "O 2p": 1, "the rest": 1}, "shares_of_the_highest_filled_state_percent": {"Fe 3d": 98, "F 2p": 2}, "shares_of_the_lowest_empty_state_percent": {"Fe 3d": 98, "F 2p": 1, "the rest": 1}, "other_spins_edge_below_the_valence_band_top_eV": 0.11, "other_spins_edge_above_the_conduction_band_bottom_eV": 2.23, "top_and_bottom_have_opposite_spins": true}, "ground_state": {"method": "r²SCAN+U", "program": "our DFT code", "energy_above_hull_meV_per_atom": 10, "magnetic_order": "ferrimagnetic"}, "notes_on_the_results": {"notes": ["The remaining notes are on the crystal's structure and ground state.", "The electrons with a U may settle in several states, and this is the lowest that a search found in this cell."]}, "run_times": {"this_property": ["Our DFT code, r²SCAN+U single point with density of states (30 atoms, 225 k-points, 1,377-point k-mesh for the density of states, spin-polarised): 8.2 min on 16 vCPUs (AMD EPYC)."]}}